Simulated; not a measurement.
{"material": "amorphous Zr₅₄Ti₂₄Ni₂₂", "nominal_atomic_percent": {"Ni": 22.0, "Ti": 24.0, "Zr": 54.0}, "how_its_cells_were_made": "The learned potential PET-MAD-S 1.6 cooled 6 melts of about 100 atoms (starting temperature 1700 to 2100 K) at 13 to 17 K/ps, with its pressure corrected to DFT's, to 45% of their starting temperature, and then to 300 K in a few ps. VASP, in r²SCAN at one k-point, without spin, then relaxed each glass's atoms and volume at 0 K. So fast a quench leaves more disorder than a real glass has, and the composition may really crystallise or unmix.", "cell": "Number 5 of 6. One cell's values scatter about the glass's.", "atoms_in_the_cell": {"Ni": 22, "Ti": 24, "Zr": 54}, "structure": {"method": "A learned potential's quench, relaxed in r²SCAN by VASP.", "cubic_cell_side_angstrom": 12.353, "positions_angstrom": {"Ni": [[0.66, 3.77, 0.81], [8.54, 9.91, 7.18], [11.59, 11.5, 8.97], [4.75, 2.87, 11.39], [6.25, 5.89, 9.14], [4.22, 0.15, 9.86], [1.81, 1.78, 1.79], [8.26, 1.29, 7.87], [6.34, 9.65, 3.78], [2.98, 11.56, 2.44], [2.11, 5.26, 5.64], [0.86, 1.2, 8.71], [4.67, 8.45, 10.77], [7.78, 11.7, 0.48], [8.18, 5.44, 4.16], [8.89, 5.73, 0.14], [11.98, 0.33, 3.45], [3.82, 7.32, 5.55], [9.39, 7.55, 7.42], [9.03, 2.69, 9.89], [3.43, 3.37, 4.69], [6.44, 1.21, 4.01]], "Ti": [[4.31, 1.79, 3.16], [1.92, 2.69, 6.72], [3.01, 0.16, 7.61], [1.37, 5.92, 1.4], [6.08, 4.04, 4.08], [11.62, 9.27, 6.3], [8.5, 3.96, 1.99], [12.29, 3.5, 8.98], [10.22, 3.97, 4.29], [0.99, 5.24, 11.1], [10.63, 1.49, 8.46], [1.95, 5.13, 8.53], [10.32, 9.21, 9.02], [12.33, 4.66, 6.44], [0.83, 10.54, 3.54], [8.43, 10.47, 2.52], [9.81, 11.77, 7.02], [10.42, 11.08, 4.35], [5.96, 7.1, 4.05], [0.84, 9.82, 8.54], [1.11, 12.04, 0.84], [7.53, 11.69, 5.12], [11.93, 10.17, 11.24], [1.71, 11.93, 10.32]], "Zr": [[3.73, 7.24, 0.56], [9.71, 4.31, 7.35], [6.45, 11.8, 7.9], [7.29, 6.23, 6.56], [10.69, 11.49, 1.24], [8.06, 2.5, 5.64], [1.98, 0.84, 4.25], [6.36, 2.17, 1.32], [0.97, 3.87, 3.67], [11.7, 6.53, 8.82], [9.05, 11.69, 10.02], [5.98, 5.37, 1.59], [7.15, 4.07, 11.43], [4.34, 7.39, 8.47], [3.56, 5.72, 3.51], [1.74, 7.95, 10.56], [8.5, 8.72, 4.95], [2.4, 9.69, 5.94], [1.76, 2.44, 11.19], [8.45, 7.15, 2.22], [6.73, 7.14, 11.46], [8.93, 1.56, 0.0], [5.73, 11.65, 2.16], [1.48, 7.34, 7.07], [6.59, 1.23, 10.39], [6.14, 8.83, 1.34], [11.06, 7.22, 11.8], [6.86, 3.59, 8.37], [10.63, 4.08, 11.45], [8.9, 6.11, 9.6], [4.5, 11.64, 5.14], [8.91, 1.04, 3.08], [0.96, 7.3, 4.06], [3.74, 2.71, 9.0], [3.4, 3.73, 1.16], [10.88, 8.72, 2.58], [4.35, 4.9, 6.73], [7.24, 8.81, 8.95], [8.94, 9.31, 11.98], [5.67, 9.15, 6.2], [11.41, 2.2, 1.86], [11.61, 0.98, 11.21], [3.26, 10.17, 12.26], [10.54, 6.66, 5.27], [11.09, 5.6, 2.17], [0.97, 8.77, 1.13], [3.62, 9.11, 3.15], [3.87, 10.15, 8.84], [11.12, 1.83, 5.55], [4.07, 5.26, 10.61], [3.84, 0.68, 0.1], [5.05, 1.9, 6.32], [6.14, 10.7, 11.13], [0.39, 11.95, 6.51]]}}, "density": {"method": "The volume that VASP's r²SCAN gave after the learned potential's quench.", "known_error": "Against 31 measured amorphous metals it was 3% high on average, and its root-mean-square error in a change was 9%.", "g_per_cm3": 6.49}, "resistivity": {"method": "Calculated by the Kubo–Greenwood formula, in r²SCAN without spin, by our plane-wave PAW DFT code, at 500 eV on a shifted 3×3×3 mesh. The formula's delta function is broadened to a half-width of 0.1 eV at 1/e of its height. The conductivity is averaged over the axes. The structure is VASP's relaxed one, with no thermal motion, so the temperature enters only by the Fermi function. Spin–orbit coupling, localisation beyond the cell, and a real sample's impurities, voids and surfaces are left out.", "known_error": "It narrowly missed our bar on 93 measured amorphous metals with under 40% of Mn, Fe and Co. It was about 10% low on average, and the root-mean-square error of the logarithm was 26% (32% among films), against 53% for one constant. By a split made afterwards, the 71 that are based on transition metals give 21% against 28%, with 83% of clearly different pairs in the right order, where our bar is 85%. All ten that measure over 300 µΩ cm came out at 0.4 to 0.7 of that. Only one of the 93 held nitrogen, and none was a boride or phosphide of an early transition metal.", "at_300_k_microohm_cm": 161.0, "at_other_broadenings_microohm_cm": {"0.05 eV": 159.0, "0.2 eV": 159.0, "0.4 eV": 152.0}, "notes_on_the_results": {"cautions": ["Among the checked alloys that were calculated at 100 to 200 µΩ cm, one constant did as well as this method (22%), so a small difference from another such alloy may not be real."]}}, "density_of_states": {"method": "Our sums over the same levels, in r²SCAN without spin, by our plane-wave PAW DFT code, each broadened by exp(−x²/s²) with s = 0.15 eV, and counting both spins.", "known_error": "It wasn't checked against measurements. A measured Sommerfeld coefficient is larger than the bare one, by the electrons' coupling to vibrations and spins.", "at_the_fermi_level_per_ev_and_atom": 1.1}, "run_times": ["r²SCAN ground state and Kubo–Greenwood sums in our DFT code (100 atoms): 404 s on 16 vCPUs (AMD EPYC)."]}